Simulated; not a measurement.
{"formula": "K2CuTaSe4", "space_group": "Fddd", "property": "refractive index and optical absorption", "method": {"name": "r²SCAN+rVV10 by independent particles, moved to HSE06's gap, without excitons, local fields, phonons or spin–orbit coupling", "program": "dft", "known_error": "In our tests on 54 crystals with direct gaps over 1.2 eV, it missed the refractive index measured below the gap by 3% on average, while Abbe numbers were about a quarter too high, and absorption near the edge was often only half the measured."}, "notes": ["The onsets share the error of HSE06's gap. In our tests on nine compounds of Cu with an early transition metal, HSE06 was usually too wide, by 0.3 eV on average, and in two such oxides of Ag it was within 0.25.", "Coordinates of k are in the reciprocal axes of the conventional cell.", "The remaining notes are on the crystal's structure and ground state.", "r²SCAN+rVV10 puts Cu's and Ag's filled d levels too high, so such a compound's gap is typically 0.6 to 1.1 eV too narrow, and can close."], "structure": {"origin_choice": 2, "cell": {"a": 5.704, "b": 13.408, "c": 23.821}, "sites": [["K", "16g", 0.125, 0.125, 0.445], ["Cu", "8a", 0.125, 0.125, 0.125], ["Ta", "8b", 0.125, 0.125, 0.625], ["Se", "32h", 0.1192, 0.271, 0.9328]], "relaxed_in": "r²SCAN+rVV10", "starting_structure": "a measured one from the Crystallography Open Database"}, "values": {"refractive_index_at_long_wavelengths": 2.29, "electronic_permittivity": 5.23, "refractive_index_at_589_nm": 2.46, "refractive_index_at_589_nm_by_polarisation": {"along a": 2.59, "along b": 2.43, "along c": 2.35}, "birefringence_at_long_wavelengths": 0.177, "birefringence_at_589_nm": 0.236, "abbe_number": 8.7, "onset_of_direct_absorption_at_1_per_μm_eV": 3.07, "onset_above_band_gap_eV": 0.18, "onset_of_direct_absorption_at_10_per_μm_eV": 3.28, "direct_absorption_at_589_nm_per_μm": 0, "efficiency_of_an_ideal_solar_cell_0.5_μm_thick_by_direct_absorption_percent": 3.9}, "ground_state": {"method": "r²SCAN+rVV10", "program": "dft", "energy_above_hull_meV_per_atom": 0, "magnetic_order": "none"}, "notes_on_the_results": {"notes": ["Every transition is moved up by 0.68 eV, which makes the least direct gap 2.96 eV, as in HSE06. The band gap in HSE06 is 2.88 eV, and without phonons nothing is absorbed between the two.", "The transition across r²SCAN+rVV10's least direct gap, at a point near k = (0.47, 0, 0), is weak: its Kane energy 2|p|²/m is 0.08 eV, as a mean over polarisations (0.00 along a, 0.25 along b and 0.00 along c). The first transition at that point whose mean Kane energy is 1 eV or more lies 0.91 eV higher.", "Some polarisation reaches 1 per μm at 3.00 eV, and at 3.21 eV all of them do, a spread of 0.21 eV. By axis, it is first reached at 3.21 eV along a, 3.00 eV along b and 3.07 eV along c.", "Up to 10 eV, the mean ε₂, smoothed, has 5 peaks, of which the lowest in energy and the most prominent are 6.0 at 3.6 eV, 5.9 at 4.3 eV, 5.8 at 5.5 eV and 5.2 at 8.3 eV.", "Sunlight (AM1.5G) offers 2.5 mA/cm² above the band gap of 2.88 eV, of which a film 500 nm thick on a mirror, with no reflection at its front, absorbs 1.6 by direct transitions. With only the radiative loss of a perfect absorber with that gap, a film's efficiency would be 3.9%."]}, "run_times": {"this_property": ["HSE06 single point with band energies (16 atoms, 30 k-points, bands at 5 k-points): 49 s on 16 vCPUs (AMD EPYC).", "r²SCAN+rVV10 single point with independent-particle optics, 2 runs (16 atoms, 48 k-points): 60 s (1 k-point for the optics, 40 empty bands) and 14 min (91 empty bands) on 4 vCPUs (AMD EPYC).", "Together these used 74 vCPU-minutes."]}}